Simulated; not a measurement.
{"formula": "K3Bi5Cu2S10", "space_group": "Pnnm", "property": "refractive index and optical absorption", "method": {"name": "r²SCAN with spin–orbit coupling, by independent particles, with the shift that would give HSE06's gap without the coupling, and without excitons, local fields or phonons", "program": "dft", "known_error": "In our tests it missed 15 measured gaps of compounds of Tl, Pb or Bi by 0.4 eV on average, mostly too low, and eight refractive indices were 4% too high."}, "notes": ["Each transition is smeared by 0.1 eV, which limits how well an onset is placed.", "The remaining notes are on the crystal's structure and ground state.", "The ground state's band edges weren't searched for again with spin–orbit coupling, so its gap with that may be too wide. The ground state's two gaps alone don't show whether spin–orbit coupling has inverted the bands.", "r²SCAN+rVV10 puts Cu's and Ag's filled d levels too high, so such a compound's gap is typically 0.6 to 1.1 eV too narrow, and can close.", "With spin–orbit coupling a gap in r²SCAN+rVV10 is usually too narrow, unless the bands are inverted, so it needn't be nearer the real one than the gap without."], "caution": "Some of these results are doubtful; see the notes after them.", "values": {"refractive_index_at_long_wavelengths": 3.07, "electronic_permittivity": 9.43, "refractive_index_at_589_nm": 3.84, "refractive_index_at_589_nm_by_polarisation": {"along a": 3.66, "along b": 4.09, "along c": 3.76}, "birefringence_at_long_wavelengths": 0.215, "birefringence_at_589_nm": 0.431, "abbe_number": null, "onset_of_direct_absorption_at_1_per_μm_eV": 1.22, "onset_above_band_gap_eV": 0.09, "onset_of_direct_absorption_at_10_per_μm_eV": 2.17, "direct_absorption_at_589_nm_per_μm": 5.9, "efficiency_of_an_ideal_solar_cell_0.5_μm_thick_by_direct_absorption_percent": 29.7}, "structure": {"cell": {"a": 14.16, "b": 17.632, "c": 4.017}, "sites": [["K", "2a", 0, 0, 0], ["K", "4g", 0.4745, 0.2472, 0], ["Bi", "2c", 0, 0.5, 0], ["Bi", "4g", 0.2704, 0.6043, 0], ["Bi", "4g", 0.2794, 0.9029, 0], ["Cu", "4g", 0.2159, 0.2534, 0], ["S", "4g", 0.0935, 0.3589, 0], ["S", "4g", 0.1145, 0.1493, 0], ["S", "4g", 0.1994, 0.7652, 0], ["S", "4g", 0.34, 0.4622, 0], ["S", "4g", 0.3762, 0.0552, 0]], "relaxed_in": "r²SCAN+rVV10", "starting_structure": "a measured one from the Crystallography Open Database"}, "ground_state": {"method": "r²SCAN+rVV10", "program": "dft", "energy_above_hull_meV_per_atom": 4, "magnetic_order": "none"}, "notes_on_the_results": {"notes": ["Every transition is moved up by 0.73 eV, which without the coupling would make the least direct gap 1.58 eV, as in HSE06. The coupling narrows r²SCAN's least direct gap by 0.45 eV, to 0.40 eV, which the shift makes 1.13 eV. It narrows r²SCAN's band gap by 0.45 eV, and the same change turns the 1.58 eV in HSE06 into 1.13 eV.", "The absorption at 589 nm is rough: near that height above the edge, a sum on this k-mesh without the coupling is up to 30% off the converged absorption. The absorption that is given below without the coupling is the converged one.", "Some polarisation reaches 1 per μm at 1.17 eV, and at 1.32 eV all of them do, a spread of 0.16 eV. By axis, it is first reached at 1.32 eV along a, 1.26 eV along b and 1.17 eV along c.", "Up to 8 eV, the mean ε₂, smoothed by 0.1 eV, has peaks of 1.3 at 1.5 eV and 14 at 3.8 eV.", "Light of 589 nm lies above the direct gap, so the index there is the real part of a complex one, which we haven't tested and which can change fast with the wavelength. The mean index doesn't rise from 656 nm to 486, where it is 3.50 and 3.42, so it has no Abbe number.", "Sunlight (AM1.5G) offers 43.3 mA/cm² above the band gap of 1.13 eV, of which a film 500 nm thick on a mirror, with no reflection at its front, absorbs 38.6. With only the radiative loss of a perfect absorber with that gap, a film's efficiency would be 29.7%. That is as uncertain as the absorption near the edge.", "Without the coupling, by the same functional and shift, absorption would reach 1 per μm at 2.13 eV, which is 0.55 eV above its band gap of 1.58 eV; at 589 nm the absorption would be 0.63 per μm and the index 3.26; a film's efficiency would be 20.8%.", "The shift exceeds the unshifted direct gap with the coupling, so the strength of the absorption near the edge is uncertain."]}, "run_times": {"this_property": ["r²SCAN single point (40 atoms, 10 k-points): 16 s on 4 vCPUs (AMD EPYC).", "r²SCAN single point (40 atoms, 60 k-points): 19 s on 16 vCPUs (AMD EPYC).", "r²SCAN single point with band energies, 2 runs (40 atoms, 28 k-points): 14 s (bands at 4 k-points) and 34 s (bands at 48 k-points) on 16 vCPUs (AMD EPYC).", "HSE06 single point with band energies (40 atoms, 6 k-points, bands at 3 k-points): 40 s on 32 vCPUs (AMD EPYC).", "r²SCAN+SOC single point with band energies (40 atoms, 20 k-points, with a search for the band edges over many further k-points): 55 s on 16 vCPUs (AMD EPYC).", "r²SCAN+SOC ground state and band symmetries (40 atoms, 24 k-points): 21 min on 16 vCPUs (AMD EPYC).", "r²SCAN+SOC single point with independent-particle optics (40 atoms, 24 k-points, 192-point k-mesh for the optics, 764 bands): 20 min on 16 vCPUs (AMD EPYC).", "r²SCAN single point with independent-particle optics, 2 runs (40 atoms, 382 bands): 1.8 min (40 k-points, 20-point k-mesh for the optics, k·p interpolation between the k-points) and 2.5 min (24 k-points, 192-point k-mesh for the optics) on 16 vCPUs (AMD EPYC).", "Together these used 13 vCPU-hours."]}}